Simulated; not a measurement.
{"formula": "MgO", "space_group": "Fm-3m", "property": "the band gap in LAK, TASK, mTASK or HLE17, semilocal stand-ins for a hybrid", "method": {"name": "a meta-GGA made for gaps, starting from the crystal as relaxed in r²SCAN", "program": "VASP 6.6.1", "settings": {"functional": "HLE17"}, "run_in": "HLE17", "in_general": "Each meta-GGA is self-consistent on the ground state's structure and magnetic order, without spin–orbit coupling. In our tests against measured gaps, mean errors for s–p semiconductors and wide-gap insulators were: TASK +0.1 and −0.5 eV, mTASK +0.4 and +0.5, LAK −0.2 and −2.4, HLE17 −0.3 and −1.7, and r²SCAN −0.6 and −2.5. All were low for oxides with empty d shells, and TASK averaged −0.7 in oxides and fluorides. VASP gives the levels, and our own scripts find the band edges. Any check in GPAW calls Libxc through a wrapper of our own for LAK and HLE17, and makes some of its PAW files afresh.", "caveats": ["HLE17's authors scaled its exchange and correlation empirically, partly to match semiconductors' measured band gaps, and this crystal may have been among those used."]}, "structure": {"cell": {"a": 4.204}, "sites": [["Mg", "4a", 0, 0, 0], ["O", "4b", 0.5, 0.5, 0.5]], "relaxed_in": "r²SCAN", "starting_structure": "a measured one from the Crystallography Open Database"}, "values": {"band_gap_in_HLE17_in_eV": 5.79, "excess_of_the_least_direct_gap_over_the_band_gap_in_HLE17_in_eV": 0}, "notes_on_the_results": {"notes": ["Band gap in HLE17, by VASP, on the structure that r²SCAN gave: 5.79 eV, direct, at Γ.", "Band gap in r²SCAN itself, by our DFT code in the ground state: 5.68 eV, direct, at Γ."]}, "run_times": {"this_calculation": ["VASP, HLE17 ground state and band-edge search (2 atoms, 8×8×8 k-mesh): 32 s on 16 vCPUs (AMD EPYC)."]}}